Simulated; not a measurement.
{"what": "The passage of one Cd atom through monolayer 1T-TiS₂ with one S vacancy in the upper face.", "series": ["Metals through monolayer 1T-TiS₂ with one S vacancy in the upper face (the metal changes)", "Cd through openings in monolayer 1T-TiS₂ (the opening changes)", "Cd through sheets with one chalcogen vacancy in the upper face (the sheet changes)"], "method": "Plane-wave PAW DFT in our DFT code, with a smooth cutoff about 390 eV, Gaussian smearing of 0.05 eV, a dipole correction and a search for lower electronic states at each minimum and top. Structures, and every value that names no other method, are from r²SCAN+rVV10 on a shifted 2×2 k-mesh, at its own lattice constant. The values of HSE06+rVV10, rev-vdW-DF2, RPBE are single points at those structures, and not their own minima or saddles. HSE06's rVV10 has our DFT code's own fitted damping. RPBE has no dispersion. Each value under energies includes the change that r²SCAN+rVV10 gave on a shifted 4×4 k-mesh. The periodic cell is neutral, with one guest, and the sheet free-standing, with no substrate, metal film or field. Energies are static, with no zero-point or thermal terms, and with collinear spin and no spin–orbit coupling.", "search": "The learned potential PET-MAD-S 1.6 proposed the structures: it dropped the atom on up to ten spots of each face (or of one, where they're alike) and put it at 16 random places in the sheet, all within 2.6 Å of the defect's middle, and relaxed 15 ways through, of which 3 had their minima relaxed in DFT. The minima and tops given here were then relaxed in r²SCAN+rVV10, with every atom free and the cell fixed, the tops by a climbing elastic band. The atom was also dropped into the widest channel in r²SCAN+rVV10 itself. The path is the lowest over all those hops, which may be joined through copies by symmetry. Hops that looked far lower than the highest weren't climbed. No path was tried on which the atom stays behind in place of one of the sheet's, so a lower route may exist.", "lab_check": "The barriers are unchecked, as we found no measured one for a metal's passage through a known opening. Against related measurements, mostly on supported sheets or bulk crystals, r²SCAN+rVV10 missed two of our marks. Taking a top under the free atom's energy plus 0.3 eV as passable, it gave 4 of 5 reported outcomes (3 of them inferred with DFT's help), but not the only one that was blocked, Au at bilayer silica. For K on graphene it gave a binding 46% (0.46 eV) stronger, and a height just over 7% lower, than those on graphite, against marks of 25% and 7%. It met our marks on 6 bond lengths in graphene's holes (1.2% off on average; 4 are EXAFS fits of N-doped carbon powders) and on adatoms' sites and magnetism (5 of 6 right, but not Co's site).", "known_errors": "The search can miss a lower path or minimum. A second one, with other random starts and twice the effort, moved 5 of 58 random cases' barriers by over 0.1 eV: one down by 0.4 eV (53%), and four up by 8 to 14%. Another learned potential led DFT to a barrier over 0.1 eV lower in 2 of 27 (by 4 to 5%), and to such a deeper minimum in 1 of 28 (by 7% of its binding). Cells about twice as large moved 10 barriers by 0.05 eV on average (1.5% of their mean, but 45% of the smallest), and their binding energies by up to 7%, though the cases that depend most on the k-mesh weren't among them. In 4 cases VASP, on the same structures, differed by up to 0.02 eV in the barrier (at most 8%) and up to 0.13 eV in the binding energy (29% of that one).", "definitions": "A minimum counts if the guest has pulled none of the sheet's atoms from its place and lies within 3.4 Å of the defect's axis, or else only where no other was found. A landing is the lowest such one that an atom dropped from that side relaxed into, which can lie within the sheet, or at which the proposed paths stopped at over 1.9 Å from the middle on that side, if the way from there has the same top. A barrier is the path's top over that landing, so it leaves out the energy to get away again afterwards. The binding energy is the free atom's and the empty sheet's, less that of the deepest minimum that counts, which needn't lie on the path. A height is over the sheet's middle plane, as that lies about the atom. The solid metal is hcp Cd.", "empty_sheet": {"cell": "Ti16S31", "unstrained_lattice_constant_A": 3.411, "faces_are_alike": false, "widest_straight_channel_radius_to_the_nuclei_A": 1.9, "cell_moment_muB": {"r²SCAN+rVV10": 1.98, "HSE06+rVV10": 2.0, "rev-vdW-DF2": 1.12, "RPBE": 1.4}, "work_function_of_the_upper_face_eV": 5.68, "about": "This is the lowest form that was found from starts near the plain cut. One whose atoms have hopped to other sites could be lower.", "largest_move_as_the_opening_relaxed_A": 0.4}, "free_atom_moment_muB": {"r²SCAN+rVV10": 0.0, "HSE06+rVV10": 0.0, "rev-vdW-DF2": 0.0, "RPBE": 0.0}, "energies": {"barrier_from_above_eV": {"r²SCAN+rVV10": 2.43, "HSE06+rVV10": 2.49, "rev-vdW-DF2": 2.22, "RPBE": 2.25}, "barrier_from_below_eV": {"r²SCAN+rVV10": 1.83, "HSE06+rVV10": 1.91, "rev-vdW-DF2": 1.44, "RPBE": 1.71}, "binding_energy_eV": {"r²SCAN+rVV10": 1.16, "HSE06+rVV10": 1.11, "rev-vdW-DF2": 0.9, "RPBE": 0.25}, "top_over_the_free_atom_eV": {"r²SCAN+rVV10": 1.27, "HSE06+rVV10": 1.38, "rev-vdW-DF2": 1.32, "RPBE": 2.01}, "deepest_minimum_over_the_solid_metal_eV": {"r²SCAN+rVV10": 0.17}, "top_over_the_solid_metal_eV": {"r²SCAN+rVV10": 2.6}, "deepest_minimum_over_an_adatom_on_the_perfect_sheet_eV": {"r²SCAN+rVV10": -0.5, "HSE06+rVV10": -0.74, "rev-vdW-DF2": -0.59, "RPBE": -0.38}, "top_over_an_adatom_on_the_perfect_sheet_eV": {"r²SCAN+rVV10": 1.93, "HSE06+rVV10": 1.75, "rev-vdW-DF2": 1.63, "RPBE": 1.87}}, "agreement": {"barrier_from_above": "The 4 functionals span 0.27 eV (11% of r²SCAN+rVV10's value), and agree on the sign.", "binding_energy": "The 4 functionals span 0.91 eV (78% of r²SCAN+rVV10's value), and agree on the sign.", "top_over_the_free_atom": "The 4 functionals span 0.74 eV (58% of r²SCAN+rVV10's value), and agree on the sign."}, "rates": {"about": "log₁₀ of the passages a second of an atom at the upper landing, by Arrhenius's law with an assumed, and not calculated, attempt frequency of 10¹³ per second. It leaves out getting away on the far side, and the atom's leaving by easier ways.", "at_100_C": {"r²SCAN+rVV10": -19.8, "HSE06+rVV10": -20.6, "rev-vdW-DF2": -17.0, "RPBE": -17.4, "spread_in_decades": 3.6}, "at_400_C": {"r²SCAN+rVV10": -5.2, "HSE06+rVV10": -5.6, "rev-vdW-DF2": -3.6, "RPBE": -3.8, "spread_in_decades": 2.0}}, "landing_from_above": {"height_A": 1.91, "nearest_neighbours_A": {"Ti": [3.02, 3.02, 3.02]}, "guest_hirshfeld_moment_muB": 0.0, "guest_bader_charge_e": 0.26, "largest_move_of_a_sheet_atom_A": 0.07, "cell_moment_muB": {"r²SCAN+rVV10": 1.96, "HSE06+rVV10": 2.0, "rev-vdW-DF2": 1.1, "RPBE": 1.26}, "work_function_of_the_upper_face_eV": 5.36}, "landing_from_below": {"height_A": -3.2, "nearest_neighbours_A": {"S": [2.7, 2.7, 2.7]}, "guest_hirshfeld_moment_muB": 0.68, "guest_bader_charge_e": 0.65, "largest_move_of_a_sheet_atom_A": 0.1, "cell_moment_muB": {"r²SCAN+rVV10": 4.0, "HSE06+rVV10": 4.0, "rev-vdW-DF2": 2.85, "RPBE": 3.37}, "work_function_of_the_upper_face_eV": 5.68}, "top_of_the_path": {"height_A": 1.57, "nearest_neighbours_A": {"Ti": [3.04, 3.04, 3.09]}, "guest_hirshfeld_moment_muB": 0.0, "guest_bader_charge_e": 0.24, "sheet_bonds_opened": ["S–Ti from 2.40 to 3.77 Å", "S–Ti from 2.40 to 3.76 Å"], "sheet_bonds_made": ["S–Ti from 4.01 to 2.37 Å"], "largest_move_of_a_sheet_atom_A": 1.68, "cell_moment_muB": {"r²SCAN+rVV10": 2.0, "HSE06+rVV10": 2.0, "rev-vdW-DF2": 1.44, "RPBE": 1.78}, "work_function_of_the_upper_face_eV": 5.44, "energy_of_bending_the_sheet_alone_eV": 2.44}, "path": {"about": "From above to below, in r²SCAN+rVV10, without the finer mesh. Energies count from the landing from above, and the images' include the smearing's entropy.", "steps": [{"minimum_eV": 0.0, "height_A": 1.91, "nearest_neighbours_A": {"Ti": [3.02, 3.02, 3.02]}}, {"hop": "climbed", "top_eV": 2.43, "images_height_A": [1.91, 1.91, 1.73, 1.57, 1.12, 0.5, -0.04, -0.76, -1.6], "images_eV": [0.01, 0.21, 1.73, 2.44, 2.34, 2.3, 2.1, 1.98, 1.93], "images_cell_moment_muB": [1.9, 2.0, 2.0, 2.0, 2.0, 1.9, 4.0, 4.0, 4.0]}, {"minimum_eV": 1.92, "height_A": -1.6, "nearest_neighbours_A": {"S": [2.36, 2.36, 2.45]}}, {"hop": "climbed", "top_eV": 2.15, "images_height_A": [-1.6, -1.82, -2.12, -2.46, -2.75, -3.2, -3.25, -3.32, -3.2], "images_eV": [1.93, 2.02, 2.16, 1.66, 1.49, 1.0, 0.69, 0.72, 0.6], "images_cell_moment_muB": [4.0, 4.0, 4.0, 4.0, 4.0, 4.0, 4.0, 4.0, 4.0]}, {"minimum_eV": 0.6, "height_A": -3.2, "nearest_neighbours_A": {"S": [2.7, 2.7, 2.7]}}], "crosses_this_far_from_the_axis_A": 1.4}, "structures": {"about": "Cartesian positions in Å, from r²SCAN+rVV10, of the guest and of 24 of the sheet's atoms about its way.", "cell": [[13.645, 0.0, 0.0], [-6.822, 11.817, 0.0], [0.0, 0.0, 17.0]], "empty": ["Ti -1.99 1.11 -0.25", "S -1.68 -0.97 -1.39", "S -1.72 2.87 1.35", "S -3.55 2.06 -1.51", "Ti 1.76 -4.97 0.07", "Ti -0.02 -2.27 -0.25", "S 1.62 -2.92 1.35", "S 0.01 -4.10 -1.51", "Ti 2.00 1.15 -0.21", "S 3.35 0.04 1.37", "S 1.65 -0.95 -1.35", "Ti 0.01 3.92 -0.02", "S 1.71 2.89 1.37", "S 0.00 1.90 -1.35", "Ti 3.41 -1.94 -0.01", "S 3.41 -3.95 -1.38", "S 5.14 -0.98 -1.38", "S 3.56 2.05 -1.51", "S -3.34 0.03 1.36", "S -5.14 -0.99 -1.39", "Ti -1.76 -4.99 0.05", "Ti -3.42 -1.97 0.00", "S -1.64 -2.91 1.36", "S -3.42 -3.96 -1.38"], "landing_from_above": ["Cd 0.01 0.00 1.83", "Ti -1.92 1.09 -0.23", "S -1.69 -0.97 -1.41", "S -1.69 2.88 1.37", "S -3.52 2.04 -1.48", "Ti 1.74 -4.96 0.05", "Ti -0.02 -2.21 -0.22", "S 1.65 -2.91 1.37", "S 0.01 -4.07 -1.49", "Ti 1.93 1.12 -0.21", "S 3.34 0.01 1.38", "S 1.68 -0.96 -1.40", "Ti 0.01 3.94 -0.02", "S 1.68 2.89 1.38", "S 0.00 1.94 -1.39", "Ti 3.41 -1.96 -0.04", "S 3.41 -3.96 -1.39", "S 5.14 -0.97 -1.39", "S 3.54 2.04 -1.49", "S -3.34 0.01 1.38", "S -5.13 -0.98 -1.39", "Ti -1.75 -4.98 0.05", "Ti -3.43 -1.98 -0.01", "S -1.66 -2.90 1.38", "S -3.42 -3.96 -1.39"], "landing_from_below": ["Cd 0.00 0.00 -3.24", "Ti -2.01 1.17 -0.17", "S -1.66 -0.96 -1.34", "S -1.70 2.90 1.37", "S -3.55 2.05 -1.50", "Ti 1.75 -5.01 0.04", "Ti 0.00 -2.33 -0.17", "S 1.66 -2.92 1.37", "S 0.00 -4.10 -1.51", "Ti 2.01 1.17 -0.17", "S 3.36 0.02 1.37", "S 1.66 -0.96 -1.34", "Ti 0.00 4.00 0.02", "S 1.70 2.90 1.37", "S 0.00 1.92 -1.34", "Ti 3.45 -2.00 0.02", "S 3.42 -3.95 -1.40", "S 5.13 -0.98 -1.40", "S 3.55 2.05 -1.50", "S -3.36 0.02 1.37", "S -5.13 -0.98 -1.40", "Ti -1.75 -5.01 0.04", "Ti -3.45 -2.00 0.02", "S -1.66 -2.92 1.37", "S -3.42 -3.95 -1.40"], "top_of_the_path": ["Cd -0.01 -0.35 1.59", "Ti -1.91 1.06 -0.32", "S -1.70 -0.98 -1.34", "S -1.68 2.88 1.29", "S -3.55 2.05 -1.54", "Ti 1.96 -5.00 -0.08", "Ti 0.00 -3.38 1.02", "S 2.10 -2.97 1.68", "S 0.00 -3.85 -1.16", "Ti 1.90 1.06 -0.31", "S 3.36 0.07 1.35", "S 1.70 -0.98 -1.33", "Ti -0.01 3.91 -0.10", "S 1.68 2.89 1.30", "S 0.00 1.92 -1.48", "Ti 3.43 -1.85 -0.10", "S 3.46 -3.89 -1.46", "S 5.15 -0.89 -1.42", "S 3.54 2.04 -1.53", "S -3.36 0.08 1.34", "S -5.16 -0.89 -1.42", "Ti -1.96 -5.00 -0.09", "Ti -3.43 -1.85 -0.11", "S -2.10 -2.96 1.67", "S -3.46 -3.89 -1.46"]}, "run_times": ["relaxation with r²SCAN+rVV10 in our DFT code (3 atoms): 6 s on 8 vCPUs (AMD EPYC).", "starting structures, relaxed by the learned potential PET-MAD-S 1.6 (47 atoms): 35 s on 4 vCPUs (AMD EPYC).", "r²SCAN+rVV10 relaxations in our DFT code, with searches for lower electronic states, 23 runs (47 to 48 atoms): 149 to 1,992 s each on 16 vCPUs (AMD EPYC, AMD EPYC 9755, Intel Xeon).", "a search for resting places and paths, by the learned potential PET-MAD-S 1.6 (48 atoms): 575 s on 8 vCPUs (AMD EPYC).", "r²SCAN+rVV10 climbing elastic band in our DFT code, with a search for lower electronic states at its top, 6 runs (48 atoms): 948 to 2,414 s each on 16 vCPUs (AMD EPYC, AMD EPYC 9755, Intel Xeon).", "single points in our DFT code, with searches for lower electronic states, by r²SCAN+rVV10, rev-vdW-DF2, RPBE, 5 runs (1 to 48 atoms): 16 to 1,515 s each on 16 vCPUs (AMD EPYC, AMD EPYC 9755, Intel Xeon).", "HSE06+rVV10 single point in our DFT code, started from r²SCAN+rVV10's, with searches for lower electronic states, 4 runs (1 to 48 atoms): 13 to 56 s each on one H100.", "single points in our DFT code, with searches for lower electronic states, by r²SCAN+rVV10 (47 atoms): 244 s on 16 vCPUs (Intel Xeon).", "HSE06+rVV10 single point in our DFT code, started from r²SCAN+rVV10's, with searches for lower electronic states (47 atoms): 40 s on one H200.", "r²SCAN+rVV10 relaxation of the solid metal in our DFT code (2 atoms): 7 s on 8 vCPUs (AMD EPYC)."]}